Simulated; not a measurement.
{"formula": "CuMgPtO4", "space_group": "Imma", "property": "magnetic ground state among collinear orders", "method": {"name": "r²SCAN+U (U = 3 eV on Cu)", "program": "dft", "known_error": "It can choose the wrong order, or give one to a crystal that really has none, and on three antiferromagnets of divalent Cu in our tests, r²SCAN with a U made the strongest coupling 1.3 to 1.9 times the measured one. Its competing phases and elements may have used any of our builds. Put on one zero, their energies agreed within 0.13 meV per atom in nine of ten, but about one magnetic run in fifty ended in another state."}, "notes": ["The moments are spins alone, and a site's is that within a sphere whose radius is about 0.4 of its atom's shortest bond.", "A label such as O1 counts that element's sites, in the structure's order.", "The values with spin–orbit coupling rest on a further run, with no atom moved and the spins started along c. All the others leave it out.", "In our tests on ten oxides and oxychlorides of divalent Cu, the gap in r²SCAN with a U missed measured ones by 0.4 eV on average, and was from 1.0 too narrow to 0.4 too wide.", "Where Cu is beyond divalent, the gap and the moments can be false: r²SCAN with a U gave both to LaCuO₃, whose films are paramagnetic metals (Wang et al., arXiv:2504.07369, 2025)."], "caution": "Some of these results are doubtful; see the notes after them.", "values": {"magnetic_order": "antiferromagnetic", "kind_of_order_is_decided_in_this_method": true, "net_moment_μB_per_formula_unit": 0.0, "site_moments_μB": {"Cu": [0.69, -0.69], "O1": [0.14, -0.14, 0.0]}, "with_spin_orbit": {"sizes_of_spin_moments_μB": {"Cu": 0.69}}, "without_it_on_the_same_k_points": {"sizes_of_spin_moments_μB": {"Cu": 0.69}}, "list_of_orders": [{"order": "the ground state's order (spins opposed in half of the Cu–Cu pairs at 2.89 Å, half at 5.40 Å, all at 6.08 Å and half at 6.13 Å)", "energy_meV_per_magnetic_atom": -1.7}, {"order": "spins opposed in none of the Cu–Cu pairs at 2.89 Å, half at 5.40 Å, all at 6.08 Å and half at 6.13 Å", "energy_meV_per_magnetic_atom": -1.0}, {"order": "spins opposed in half of the Cu–Cu pairs at 2.89 Å, half at 5.40 Å, none at 6.08 Å and half at 6.13 Å", "energy_meV_per_magnetic_atom": -0.8}, {"order": "spins opposed in half of the Cu–Cu pairs at 2.89 Å, none at 5.40 Å, none at 6.08 Å and half at 6.13 Å", "energy_meV_per_magnetic_atom": -0.8}, {"order": "parallel spins", "energy_meV_per_magnetic_atom": 0}, {"order": "spins opposed in all of the Cu–Cu pairs at 2.89 Å, half at 5.40 Å, all at 6.08 Å and half at 6.13 Å", "energy_meV_per_magnetic_atom": 8.5}]}, "structure": {"cell": {"a": 5.786, "b": 6.085, "c": 8.923}, "sites": [["Cu", "4c", 0.25, 0.25, 0.25], ["Mg", "4e", 0, 0.25, 0.6569], ["Pt", "4a", 0, 0, 0], ["O", "8h", 0, 0.0302, 0.226], ["O", "8i", 0.2272, 0.25, 0.9779]], "relaxed_in": "r²SCAN+U (U = 3 eV on Cu)", "starting_structure": "a calculated one from the Alexandria database"}, "ground_state": {"method": "r²SCAN+U", "program": "dft", "energy_above_hull_meV_per_atom": 30}, "notes_on_the_results": {"notes": ["By their coarse meshes of k-points, the list's energies can be several meV off.", "Spins are opposed in half of the Cu–Cu pairs at 2.89 Å. The spins form (110) layers 2.1 Å apart, two up and two down.", "This is the lowest state found from ten collinear starts. The list's distances and energies, per Cu, are from rougher runs with fewer k-points, on the structure relaxed from parallel spins. With the full k-points, and relaxed only where that promised a gain, this state lies 1.7 meV per Cu below parallel spins. Relaxing this order promised next to no gain, so its structure is the one to which the parallel start relaxed. The list leaves out further states, from 0.0 up.", "The electrons with a U may settle in several states, and this is the lowest that a search found in this cell."]}}